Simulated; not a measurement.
{"step": "CH3N(CH3)CH2CH2N(CH2)CH2* → CH3N(CH3)CH2CH2NCH2* + CH2*", "face": "CoSi₂(110)", "about": "Part of a network of reactions for the thermal atomic layer deposition of CoSi2 on itself. The slab was cut from the crystal at rev-vdW-DF2's lattice (a = 5.349 Å), and is 7.6 Å thick, with its lowest 60% of atoms held and Co and Si outermost. In rev-vdW-DF2 its surface energy is 16% above that of the lowest face that was tried, (111), at chemical potentials midway between those of the film's equilibria with its two neighbouring solids. In rev-vdW-DF2's tests of this slab with Cl, CO and an adatom, a finer k-mesh than the energies' moved an energy of adsorption by up to 0.03 eV (1.8%), a wider cell (where the site was the same) by 0.02 eV (1.3%), and more held layers by 0.03 eV (1.8%), where the percentages are of those energies' mean size.", "method": "Plane-wave PAW DFT in our DFT code. rev-vdW-DF2 made the structures and vibrations, from starts that learned potentials proposed, and r²SCAN+rVV10, optB88-vdW and RPBE are single points on those structures. optB88-vdW is close kin to rev-vdW-DF2, so their agreement shows little, and RPBE has no dispersion, so it binds large fragments too weakly. A star marks what is adsorbed. Each fragment is alone in its cell on a clean face, where a film that grows is crowded and rough. Energies are electronic, with no zero-point energy unless they say so. The slab is Co30Si60, with its lowest 54 atoms held, in a cell of 1.21 nm² by 25 Å, with a dipole correction. Its k-mesh is 2×2 shifted for structures and 3×3 shifted for energies, which are extrapolated from a Gaussian smearing of 0.2 eV. Each energy had a search for lower electronic states. rev-vdW-DF2's also tested for a magnet, and the other methods have spin only where it found one. Wavenumbers are with the slab held still, so by the reduced mass the stretch of a bond to one of its atoms is too low, by up to about half where that atom is much the lighter. Reactants and products are each at their lowest found, and apart, from runs that aren't among those timed here. Atoms count as bonded within 1.22 times the sum of their covalent radii plus 0.1 Å, and hollows of different stacking aren't told apart.", "search": "The learned potential PET-MAD began 18 scans and 40 guesses with the bonds half made, and refined the lowest, which it also tried at 24 other places. Another learned potential climbed from 32 copies of the lowest tops. DFT tried 3 of the lowest paths, and a lower one may exist. Moves between sites and conformers are taken to be faster than the step. One calculator jumped between all these structures, which is the likely cause of any warning on its trajectory's energy.", "known_errors": ["Against 15 barriers of small molecules on Ru, Rh, Ir and NiAl, derived from measurements (three are those of functionals that match molecular beams, one of them RPBE), the mean absolute error was 0.41 eV (46% of the mean size) in rev-vdW-DF2, 0.50 (55%) in r²SCAN+rVV10, 0.35 (39%) in optB88-vdW and 0.16 (18%) in RPBE. On average rev-vdW-DF2 put the 7 from the gas 0.56 eV (77%) too low, the 5 splittings on the surface 0.29 eV (31%) too low and the 3 recombinations 0.28 eV (22%) too high. In rev-vdW-DF2, 29 differences between them of over 0.2 eV (0.87 on average) were 58% off, and 86% had the right sign. So rev-vdW-DF2 missed our pass mark (0.2 eV and 25%, with differences under 50% off and 85% right in sign). RPBE met it. Trends between faces are barely tested. No measured case had a halogen, a precursor or a large ligand, or was on Mo or a silicide.", "A random 162 steps were searched again on PET-MAD alone, about three times as hard and from another seed. In rev-vdW-DF2 its top was over 0.1 eV lower (about 14% of a typical barrier) in 24, and that much higher in 11. Only 10 of the lower ones were converged saddles that lead to the products, and those were at most 0.5 eV lower.", "As a test of the program alone, VASP made r²SCAN+rVV10 single points on the same structures for 1099 steps of smaller fragments without spin. Its barriers differed from our DFT code's by a mean 0.004 eV (0.6% of their mean size), and by at most 0.03."], "outcome": "The top is a saddle that was converged on DFT's forces, with a negative curvature along its mode. DFT relaxations from its two sides gave the structures before and after it. Those could stop at 0.05 eV/Å, so either may be a shelf and no true minimum.", "top_above_the_reactants_eV": {"rev-vdW-DF2": 0.59, "r²SCAN+rVV10": 0.62, "optB88-vdW": 0.57, "RPBE": 0.56, "range": "0.06 eV, 10% of their mean size (0.05 eV without RPBE)"}, "reaction_energy_eV": {"rev-vdW-DF2": -0.98, "r²SCAN+rVV10": -1.05, "optB88-vdW": -1.1, "RPBE": -1.2, "range": "0.22 eV, 20% of their mean size (0.12 eV without RPBE)", "signs": "agree"}, "rates": {"about": "By transition-state theory, at kT/h over the highest in free energy of the top and the two sides, with no tunnelling, diffusion or count of equivalent paths. Where two fragments meet, a constant is per site, and is to be multiplied by both coverages. The adsorbate's atoms vibrate harmonically on a rigid slab, with imaginary modes and those under 50 cm⁻¹ raised to that, which understates the entropy of what is loosely bound.", "°C": [200, 300, 400], "forward": {"rev-vdW-DF2_zero_point_change_to_the_top_eV": -0.09, "rev-vdW-DF2_prefactor_over_the_top_at_300_°C_per_s": "1.4e+13", "log10_rate_constant_per_s": {"rev-vdW-DF2": [7.7, 8.7, 9.5], "r²SCAN+rVV10": [7.4, 8.5, 9.2], "optB88-vdW": [8.0, 9.0, 9.7], "RPBE": [8.1, 9.0, 9.7], "range": [0.7, 0.5, 0.5], "range_without_RPBE": [0.6, 0.5, 0.5]}}, "backward": {"rev-vdW-DF2_zero_point_change_to_the_top_eV": 0.0, "rev-vdW-DF2_prefactor_over_the_top_at_300_°C_per_s": "3.4e+12", "log10_rate_constant_per_s": {"rev-vdW-DF2": [-4.1, -1.2, 0.8], "r²SCAN+rVV10": [-5.3, -2.2, 0.0], "optB88-vdW": [-5.2, -2.1, 0.1], "RPBE": [-6.1, -2.9, -0.6], "range": [2.0, 1.7, 1.4], "range_without_RPBE": [1.2, 1.0, 0.8]}}}, "in_rev-vdW-DF2": {"apart": {"CH3N(CH3)CH2CH2N(CH2)CH2*": "C to 1 Co and 1 Si; N to 1 Si; C to 1 Si; N to 1 Co", "CH2*": "C to 2 Si", "CH3N(CH3)CH2CH2NCH2*": "C to 1 Si; N to 1 Si"}, "along_the_path": {"before": {"eV_against_the_top_on_the_structures_mesh": -0.57, "parting_C1–N4_Å": 1.53, "bonded": "C to 1 Co and 1 Si; N to 1 Si; C to 1 Si; N to 1 Co"}, "top": {"eV_against_the_top_on_the_structures_mesh": 0.0, "parting_C1–N4_Å": 2.07, "bonded": "C to 1 Co and 1 Si; N to 1 Si; C to 1 Si"}, "after": {"eV_against_the_top_on_the_structures_mesh": -1.13, "parting_C1–N4_Å": 3.1, "bonded": "C to 1 Co and 1 Si; N to 1 Si; C to 1 Si"}}, "at_the_top": {"bonds_to_the_slab_Å": {"C1–Co(s)": [1.91], "C1–Si(s)": [2.31], "N4–Si(s)": [1.82], "C5–Si(s)": [1.95]}, "own_bonds_Å": {"N4–C5": 1.45, "N4–C8": 1.46, "C8–C11": 1.52, "C11–N14": 1.48, "N14–C15": 1.48, "N14–C19": 1.48}, "bader_charge_e": -1.36, "bader_charges_e": {"C1": -0.37, "N4": -1.24, "C5": -0.28, "C8": 0.34, "C11": 0.31, "N14": -0.92, "C15": 0.29, "C19": 0.29}, "work_function_eV": {"clean": 5.09, "with_it": 3.72}, "d_band_centre_of_the_bonded_atoms_when_clean_eV": -1.17, "largest_move_of_a_slab_atom_Å": 0.35, "wavenumbers_cm-1": "428i 78 102 127 140 172 216 218 246 295 305 330 337 382 445 448 467 503 554 617 622 678 776 882 899 910 974 995 1024 1047 1059 1082 1105 1136 1146 1155 1172 1212 1273 1300 1313 1339 1367 1387 1392 1409 1415 1421 1429 1432 1444 1453 2864 2865 2881 2896 2905 2908 2923 2965 2979 2985 2999 3002 3024 3041", "structure_Å": "C1 0.00 0.00 1.26; H2 -0.31 0.14 2.31; H3 0.98 0.47 1.09; N4 1.07 -1.73 1.67; C5 2.49 -1.46 1.75; H6 3.04 -2.33 2.16; H7 2.69 -0.60 2.41; C8 0.43 -2.22 2.89; H9 -0.65 -2.04 2.80; H10 0.80 -1.60 3.73; C11 0.70 -3.68 3.20; H12 0.60 -3.83 4.29; H13 1.74 -3.94 2.93; N14 -0.19 -4.65 2.52; C15 0.27 -5.99 2.96; H16 0.23 -6.04 4.07; H17 1.30 -6.17 2.63; H18 -0.37 -6.77 2.54; C19 -1.58 -4.50 3.01; H20 -1.61 -4.61 4.11; H21 -2.00 -3.53 2.72; H22 -2.20 -5.28 2.54; Co(s) -1.33 -0.58 0.02; Si(s) -0.85 1.70 -0.04; Si(s) 0.41 -2.10 0.01; Si(s) 3.19 -1.09 -0.03"}}, "run_times": ["a search for a fragment's poses with the learned potential PET-MAD (112 atoms): 1,025 s on 16 vCPUs (Intel Xeon).", "a search for a step's saddles with the learned potential PET-MAD (112 atoms): 666 s on 16 vCPUs (AMD EPYC).", "rev-vdW-DF2 search for a saddle and its ends in our DFT code, with the learned potential PET-MAD choosing the steps, 2 runs (112 atoms): 752 to 753 s each on 16 vCPUs (AMD EPYC, Intel Xeon).", "rev-vdW-DF2 relaxation of a slab in our DFT code (90 atoms): 25 s on 16 vCPUs (AMD EPYC).", "rev-vdW-DF2 single point on a slab in our DFT code, with a search for lower electronic states, 3 runs (90 to 112 atoms): 59 to 534 s each on 16 vCPUs (AMD EPYC, Intel Xeon).", "r²SCAN+rVV10 single point on a slab in our DFT code, with a search for lower electronic states, 2 runs (90 to 112 atoms): 132 to 300 s each on 16 vCPUs (AMD EPYC, Intel Xeon).", "optB88-vdW single point on a slab in our DFT code, with a search for lower electronic states, 2 runs (90 to 112 atoms): 58 to 154 s each on 16 vCPUs (AMD EPYC, Intel Xeon).", "RPBE single point on a slab in our DFT code, with a search for lower electronic states, 2 runs (90 to 112 atoms): 38 to 49 s each on 16 vCPUs (AMD EPYC).", "searches for saddles and their ends with a learned potential, and not DFT (112 atoms): 34 s on one shared H100.", "rev-vdW-DF2 force constants of an adsorbate by finite differences in our DFT code, 4 runs (112 atoms): 362 to 1,725 s each on 16 vCPUs (AMD EPYC, Intel Xeon)."]}